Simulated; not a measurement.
{"formula": "HfAs2O7", "space_group": "C2/c", "property": "band gap", "method": {"name": "HSE06, without phonons or spin–orbit coupling, but for the values that name the coupling", "program": "dft"}, "notes": ["The change that spin–orbit coupling makes to the gap is from HSE06 made self-consistent with it.", "Coordinates of k are in the reciprocal axes of the conventional cell."], "values": {"band_gap_eV": 6.01, "gap_type": "direct", "valence_top_at": "Γ", "conduction_bottom_at": "Γ", "least_direct_gap_eV": 6.01, "band_gap_with_spin_orbit_eV": 6.01, "least_direct_gap_with_spin_orbit_eV": 6.01}, "structure": {"cell": {"a": 7.126, "b": 8.267, "c": 9.793, "beta": 103.17}, "sites": [["Hf", "4a", 0, 0, 0], ["As", "8f", 0.1895, 0.364, 0.2012], ["O", "4e", 0, 0.4667, 0.25], ["O", "8f", 0.1037, 0.1882, 0.1315], ["O", "8f", 0.1434, 0.16, 0.6505], ["O", "8f", 0.2411, 0.017, 0.9147]], "relaxed_in": "r²SCAN", "starting_structure": "a guess, made by putting other elements into another crystal's structure, and relaxing or resizing it with learned potentials"}, "ground_state": {"method": "r²SCAN", "program": "dft", "energy_above_hull_meV_per_atom": 5, "band_gap_eV": 4.74, "band_gap_with_spin_orbit_eV": 4.74, "magnetic_order": "none"}, "notes_on_the_results": {"notes": ["The valence bands are as high at a point near k = (0.09, 0, 0.21), to within 0.01 eV.", "The remaining notes are on the crystal's structure and ground state.", "The crystal lies 5 meV per atom above another structure of this formula, one built by analogy with a form of TiAs₂O₇, in space group P2_1/c."], "on_the_method": {"known_error": "In our tests on 19 crystals other than halides to which it gave over 6 eV, HSE06 missed the measured gap, mostly an edge of absorption, by 0.65 eV on average, and was usually too narrow."}}, "run_times": {"this_property": ["HSE06 single point with band energies, 2 runs (20 atoms): 13 s (18 k-points, bands at 1 k-point) and 25 s (30 k-points, bands at 5 k-points) on 16 vCPUs (AMD EPYC).", "HSE06+SOC single point with band energies (20 atoms, 18 k-points, bands at 1 k-point): 68 s on 32 vCPUs (AMD EPYC).", "Together these used 46 vCPU-minutes."]}}